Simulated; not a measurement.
{"formula": "RaTcF6", "space_group": "R-3m", "property": "refractive index and optical absorption", "method": {"name": "r²SCAN by independent particles, moved to HSE06's gap, without excitons, local fields, phonons or spin–orbit coupling", "program": "our DFT code", "known_error": "We have no test on magnets, and in our tests on 54 other crystals with direct gaps over 1.2 eV, it missed the refractive index measured below the gap by 3% on average."}, "notes": ["In a magnet one shift for all transitions is crude, and those within an ion's own shell, which colour many such crystals, are missing.", "Spin–orbit coupling, which is left out, may change the gap and this spectrum.", "The onsets share the error of HSE06's gap. In our one test on a magnet of a 4d or 5d metal HSE06's gap was about 2 eV wider than the measured one, and in 44 magnetic insulators of 3d metals it missed by 0.7 eV on average.", "The remaining notes are on the crystal's structure and ground state.", "Nearly all the compounds of Ra from which the hull is built are copies of like elements' compounds, so a missing competing phase is likelier than usual.", "r²SCAN can choose the wrong magnetic order, or give one to a crystal that really has none."], "caution": "Some of these results are doubtful; see the notes after them.", "structure": {"cell": {"a": 5.373, "c": 15.354}, "sites": [["Ra", "3a", 0, 0, 0], ["Tc", "3b", 0, 0, 0.5], ["F", "18h", 0.1681, 0.8319, 0.2431]], "relaxed_in": "r²SCAN", "starting_structure": "a guess, made by putting other elements into another crystal's structure, with its cell estimated from like compounds, by learned potentials and a fit to DFT's volumes"}, "values": {"refractive_index_at_long_wavelengths": 1.6, "electronic_permittivity": 2.55, "refractive_index_at_589_nm": 1.61, "refractive_index_at_589_nm_by_polarisation": {"across c": 1.61, "along c": 1.62}, "birefringence_at_long_wavelengths": 0.017, "birefringence_at_589_nm": 0.018, "abbe_number": 60, "onset_of_direct_absorption_at_1_per_μm_eV": 4.46, "onset_above_band_gap_eV": 0.16, "onset_of_direct_absorption_at_10_per_μm_eV": 7.29, "direct_absorption_at_589_nm_per_μm": 0, "efficiency_of_an_ideal_solar_cell_0.5_μm_thick_by_direct_absorption_percent": 0.0}, "ground_state": {"method": "r²SCAN", "program": "our DFT code", "energy_above_hull_meV_per_atom": 0, "magnetic_order": "antiferromagnetic"}, "repeats": [{"of": "an absorption spectrum", "report": ["Optical spectrum by independent particles, in VASP with r²SCAN, on the structure that r²SCAN relaxed in our DFT code, without excitons, local fields, phonons or spin–orbit coupling. It takes from our DFT code what the highest bands add to ε₁. VASP's own direct gap at our DFT code's k-point is 2.71 eV, against 2.71 in our DFT code. VASP's spectrum is moved to the first run's gaps in HSE06, which weren't repeated here.", "It gives: Kane energy of the transition across the least direct gap, 0.00 eV; photon energy at which absorption reaches 1 per μm, 4.46 eV; height of the onset of absorption above the band gap, 0.17 eV; absorption coefficient at 589 nm, 0.00 per μm; spread of the onset of absorption between polarisations, 0.10 eV; refractive index at 589 nm, 1.61; birefringence at 589 nm, 0.018; electronic permittivity by independent particles, 2.55; Abbe number, 59.5; long-wave birefringence by independent particles, 0.017; limiting solar efficiency of a film 500 nm thick, 0.0%.", "The order of its spins splits polarisations that the printed crystal makes alike, so we don't rely on its spread of the onsets."]}], "notes_on_the_results": {"notes": ["Every transition is moved up by 1.62 eV, which makes the least direct gap 4.33 eV, as in HSE06. The band gap in HSE06 is 4.30 eV, and without phonons nothing is absorbed between the two.", "The transition across r²SCAN's least direct gap is forbidden or nearly so: its Kane energy 2|p|²/m is under 0.01 eV. No transition at that point up to 3.0 eV higher has a mean Kane energy of 1 eV.", "Some polarisation reaches 1 per μm at 4.43 eV, and at 4.53 eV all of them do, a spread of 0.11 eV. By axis, it is first reached at 4.44 eV across c and 4.53 eV along c.", "Up to 11 eV, the mean ε₂, smoothed by 0.1 eV, has peaks of 0.18 at 4.6 eV, 2.7 at 7.9 eV and 3.3 at 10.2 eV.", "The order of its spins splits polarisations that the given structure makes alike, so the spread of the onsets is unsure, and the birefringence may owe something to that order.", "The remaining notes are on the crystal's structure and ground state.", "Without a U, the gap in r²SCAN of a compound with moments on an open d shell can be several times too narrow."]}, "run_times": {"this_property": ["Our DFT code, HSE06 single point with band energies (16 atoms, 30 k-points, bands at 6 k-points, spin-polarised): 24 s on 32 vCPUs (AMD EPYC).", "Our DFT code, r²SCAN single point with independent-particle optics, 2 runs (16 atoms, 200 k-points, spin-polarised): 73 s (1 k-point for the optics, 47 empty bands) and 12 min (73 empty bands, k·p interpolation between the k-points) on 16 vCPUs (Intel Xeon).", "Together these used 3.8 vCPU-hours."]}}